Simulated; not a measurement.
{"formula": "K2LaYTe4", "space_group": "P2/m", "property": "Bader charges", "method": {"name": "r²SCAN+rVV10, with Bader's analysis of the density", "program": "our DFT code", "known_error": "In our tests on over 100 crystals, our DFT code's and VASP's mean charges of an element differed by 0.01 e in the median, and by about 0.3 e at most, in perchlorates, where our DFT code's match a calculation with all the electrons."}, "notes": ["A Bader charge is not an oxidation state: in a salt it's usually smaller, and in an alloy it also counts how the atoms share the space.", "Our own script averages the atoms' charges, and gives any maximum of the density on a bond between two like atoms of a non-metal or metalloid to those atoms.", "The values leave out spin–orbit coupling.", "The remaining notes are on the crystal's structure and ground state.", "The gap in r²SCAN+rVV10 is typically 20 to 30% too narrow, by our tests.", "With spin–orbit coupling a gap in r²SCAN+rVV10 is usually too narrow, so it needn't be nearer the real one than the gap without."], "values": {"mean_charges_e": {"K": 0.79, "La": 1.75, "Y": 1.89, "Te": -1.31}, "mean_basin_volumes_Å3": {"K": 22.4, "La": 23.5, "Y": 16.9, "Te": 52.1}}, "structure": {"cell": {"a": 7.929, "b": 4.573, "c": 8.515, "beta": 108.04}, "sites": [["K", "1a", 0, 0, 0], ["K", "1e", 0.5, 0.5, 0], ["La", "1f", 0, 0.5, 0.5], ["Y", "1g", 0.5, 0, 0.5], ["Te", "2m", 0.2498, 0, 0.7185], ["Te", "2n", 0.2718, 0.5, 0.2864]], "relaxed_in": "r²SCAN+rVV10", "starting_structure": "a calculated one from the Alexandria database"}, "ground_state": {"method": "r²SCAN+rVV10", "program": "our DFT code", "energy_above_hull_meV_per_atom": 7, "magnetic_order": "none"}, "run_times": {"this_property": ["Our DFT code, r²SCAN+rVV10 single point with Bader charges (8 atoms, 140 k-points): 44 s on 4 vCPUs (Intel Xeon)."]}}